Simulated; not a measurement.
{"formula": "Sr2Ag3AuGa4", "space_group": "P-4m2", "property": "electric field gradients and quadrupole couplings", "method": {"name": "r²SCAN", "program": "dft", "known_error": "These runs use's own PAW data, which differ from the ground state's."}, "notes": ["The gradients are for atoms at rest. Vzz is the tensor's principal value of largest size. A coupling is the size of eQVzz/h, for the isotope's tabulated quadrupole moment Q (Stone, IAEA, INDC(NDS)-0833, 2021). A site's number counts its element's sites in the structure's order.", "Spin–orbit coupling is left out, which can move the gradients at and beside Au. In our tests it moved some heavy elements' by next to nothing, and Bi's in Bi₂Se₃ by over half."], "structure": {"cell": {"a": 4.478, "c": 10.829}, "sites": [["Sr", "2g", 0, 0.5, 0.2498], ["Ag", "1a", 0, 0, 0], ["Ag", "2g", 0, 0.5, 0.6332], ["Au", "1b", 0.5, 0.5, 0], ["Ga", "1c", 0.5, 0.5, 0.5], ["Ga", "1d", 0, 0, 0.5], ["Ga", "2g", 0, 0.5, 0.8749]], "relaxed_in": "r²SCAN", "starting_structure": "a calculated one from the Alexandria database"}, "values": {"sites": {"Sr": {"Vzz_1e21_V_per_m2": 0.81, "asymmetry": 0.27, "isotope": "87Sr", "quadrupole_coupling_size_MHz": 5.99, "highest_NQR_line_MHz": 0.992}, "Ag1": {"Vzz_1e21_V_per_m2": 2.97, "asymmetry": 0.0}, "Ag2": {"Vzz_1e21_V_per_m2": -0.73, "asymmetry": 0.32}, "Au": {"Vzz_1e21_V_per_m2": 5.92, "asymmetry": 0.0, "Vzz_axis": "along c", "isotope": "197Au", "quadrupole_coupling_size_MHz": 78.3, "highest_NQR_line_MHz": 39.2}, "Ga1": {"Vzz_1e21_V_per_m2": -4.94, "asymmetry": 0.0, "isotope": "69Ga", "quadrupole_coupling_size_MHz": 20.4, "highest_NQR_line_MHz": 10.2}, "Ga2": {"Vzz_1e21_V_per_m2": -4.83, "asymmetry": 0.0, "isotope": "69Ga", "quadrupole_coupling_size_MHz": 20.0, "highest_NQR_line_MHz": 9.98}, "Ga3": {"Vzz_1e21_V_per_m2": -0.71, "asymmetry": 0.58, "isotope": "69Ga", "quadrupole_coupling_size_MHz": 2.95, "highest_NQR_line_MHz": 1.56}}}, "ground_state": {"method": "r²SCAN", "program": "dft", "energy_above_hull_meV_per_atom": 54, "magnetic_order": "none"}, "notes_on_the_results": {"notes": ["By Löwdin's projections in the DFT code, Au's d orbitals hold 9.59 electrons, and dxy + dx²−y² − (dxz + dyz)/2 − dz² is −0.01, with z along the axis of Vzz. These counts move charge from anions to cations, so they compare only between sites with like neighbours, and to about 0.03 electron. A positive imbalance makes Vzz more positive, but uneven p orbitals, which aren't counted, often outweigh it.", "The gradient at Au is less sure than the known error says. Those of linear gold(I) were 11 to 38% too small, and those of square-planar gold(III) up to 1.9 mm/s off, most of all where the measured one is near zero.", "At Sr, Ag1, Ag2, Ga1, Ga2 and Ga3, a coarser mesh of k-points may change the gradient by up to a quarter, or by 0.04 × 10²¹ V/m² where it is small."]}, "run_times": {"this_property": ["r²SCAN single point with electric field gradients (10 atoms, 1,960 k-points): 88 s on 4 vCPUs (Intel Xeon).", "r²SCAN single point with electric field gradients on a coarser k-mesh as a check (10 atoms, 800 k-points): 67 s on 4 vCPUs (Intel Xeon).", "r²SCAN single point (10 atoms, 384 k-points): 43 s on 4 vCPUs (AMD EPYC).", "Together these used 13 vCPU-minutes."]}}